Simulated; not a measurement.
{"formula": "Ba2ZnSbN", "space_group": "P2_1/m", "property": "Seebeck coefficient against doping and temperature", "of": {"carriers": "holes"}, "method": {"name": "Boltzmann equation at a constant relaxation time, on r²SCAN's bands with spin–orbit coupling and without rVV10", "program": "The DFT code and BoltzTraP2 26.3.1", "known_error": "In our tests on 18 doped crystals with gaps under 1 eV in r²SCAN, it missed 76 measured coefficients by 24 μV/K in the median, and nine in ten by under 100. Our checks add no k-points between the lines that a note describes, so a value can occasionally be off by several times what they show, above all where many bands cross near an edge, as in a supercell."}, "notes": ["The undoped values hang on the gap, and the coefficient above all on the assumption that electrons and holes have the same relaxation time. At 300 K they hold only for a perfect crystal, since a real one's defects can outnumber so few carriers.", "Each mass is that of one parabolic band with as many holes and the same conductivity or Seebeck coefficient. Those are of the holes alone, and count the undoped crystal's own among them.", "While one sign of carrier conducts, the coefficient depends on how the relaxation time changes with energy, and not on its length. The second set of values has scattering in proportion to the density of states, which in doped crystals missed measurements by more, nearly always falling short, and sometimes had the wrong sign.", "The highest power factor is sought among the dopings of 10¹⁷ to 10²¹ per cm³ that give the coefficient the carriers' own sign, and leave the Fermi level within 0.5 eV of the gap.", "Doping only moves the Fermi level in the static crystal's bands, which is crude at 10²¹ per cm³. Phonon drag and polarons are left out, and whether the crystal can be so doped or so heated isn't calculated.", "The remaining notes are on the crystal's structure and ground state.", "Without spin–orbit coupling, a narrow gap in r²SCAN+rVV10 of a compound of Sb, Te, Hg or Tl can be too wide as well as too narrow."], "caution": "Some of these results are doubtful; see the notes after them.", "values": {"net_doping_per_cm3": [1e+18, 1e+19, 1e+20, 1e+21], "seebeck_coefficient_microvolt_per_K": {"300 K": [466, 273, 105, 11], "600 K": [512, 353, 163, 28], "900 K": [235, 346, 200, 45]}, "seebeck_coefficient_with_scattering_by_density_of_states_microvolt_per_K": {"300 K": [409, 219, 79, -4], "600 K": [493, 312, 134, -3], "900 K": [362, 339, 169, 3]}, "seebeck_coefficient_by_axis_microvolt_per_K": {"best conducting": {"300 K": [468, 274, 106, 12], "600 K": [531, 354, 165, 30], "900 K": [338, 367, 203, 47]}, "second": {"300 K": [463, 269, 101, -7], "600 K": [466, 344, 153, -9], "900 K": [-127, 280, 180, 9]}, "third": {"300 K": [419, 223, null, null], "600 K": [null, null, null, null], "900 K": [-232, null, null, null]}}, "conductivity_over_relaxation_time_1e18_per_ohm_m_s": {"300 K": [0.097, 0.96, 9.0, 51], "600 K": [0.096, 0.88, 8.3, 51], "900 K": [0.43, 0.92, 7.6, 48]}, "conductivity_over_relaxation_time_by_axis_1e18_per_ohm_m_s": {"best conducting": {"300 K": [0.25, 2.5, 24, 150], "600 K": [0.25, 2.3, 22, 140], "900 K": [1.0, 2.4, 20, 140]}, "second": {"300 K": [0.034, 0.34, 3.0, 7.9], "600 K": [0.033, 0.29, 2.7, 8.6], "900 K": [0.19, 0.31, 2.3, 8.8]}, "third": {"300 K": [0.0035, 0.033, null, null], "600 K": [0.0044, null, null, null], "900 K": [0.074, 0.047, null, null]}}, "undoped_seebeck_coefficient_microvolt_per_K": {"300 K": 536, "600 K": 278, "900 K": 192}, "undoped_seebeck_coefficient_with_scattering_by_density_of_states_microvolt_per_K": {"300 K": 941, "600 K": 494, "900 K": 353}, "undoped_seebeck_coefficient_by_axis_microvolt_per_K": {"best conducting": {"300 K": 851, "600 K": 453, "900 K": 313}, "second": {"300 K": -467, "600 K": -289, "900 K": -220}, "third": {"300 K": -141, "600 K": -185, "900 K": -188}}, "undoped_conductivity_over_relaxation_time_1e18_per_ohm_m_s": {"300 K": 3.1e-05, "600 K": 0.032, "900 K": 0.4}, "undoped_conductivity_over_relaxation_time_by_axis_1e18_per_ohm_m_s": {"best conducting": {"300 K": 6.8e-05, "600 K": 0.073, "900 K": 0.92}, "second": {"300 K": 1.7e-05, "600 K": 0.017, "900 K": 0.2}, "third": {"300 K": 6.5e-06, "600 K": 0.0067, "900 K": 0.077}}, "undoped_carriers_of_each_sign_per_cm3": {"300 K": 230000000000000.0, "600 K": 2.7e+17, "900 K": 3.6e+18}, "fermi_level_below_the_valence_band_top_eV": {"300 K": [-0.07, -0.01, 0.09, 0.43], "600 K": [-0.2, -0.08, 0.06, 0.43], "900 K": [-0.25, -0.17, 0.02, 0.41]}, "conductivity_mass_in_electron_masses": {"300 K": [0.29, 0.29, 0.31, 0.55], "600 K": [0.32, 0.32, 0.34, 0.56], "900 K": [0.35, 0.35, 0.37, 0.58]}, "seebeck_mass_in_electron_masses": {"300 K": [0.81, 0.82, 0.82, 0.38], "600 K": [0.78, 0.78, 0.75, 0.46], "900 K": [0.72, 0.72, 0.69, 0.5]}, "highest_power_factor_over_relaxation_time_1e10_W_per_m_K2_s": {"300 K": 11, "600 K": 22, "900 K": 31}, "doping_at_that_power_factor_per_cm3": {"300 K": 6e+19, "600 K": 1e+20, "900 K": 1e+20}, "seebeck_coefficient_at_that_power_factor_microvolt_per_K": {"300 K": 143, "600 K": 166, "900 K": 172}, "gap_of_these_bands_eV": 0.62}, "structure": {"cell": {"a": 7.335, "b": 4.35, "c": 9.362, "beta": 108.84}, "sites": [["Ba", "2e", 0.1893, 0.25, 0.3709], ["Ba", "2e", 0.201, 0.25, 0.9654], ["Zn", "2e", 0.5541, 0.25, 0.7582], ["Sb", "2e", 0.6644, 0.25, 0.3005], ["N", "2e", 0.8281, 0.25, 0.831]], "relaxed_in": "r²SCAN+rVV10", "starting_structure": "a calculated one from the Alexandria database"}, "ground_state": {"method": "r²SCAN+rVV10", "program": "dft", "energy_above_hull_meV_per_atom": 0, "magnetic_order": "none"}, "notes_on_the_results": {"notes": ["The undoped crystal's own electrons and holes change the coefficient by 10 μV/K or more up to 10¹⁸ per cm³ at 600 K and up to 10¹⁹ at 900 K, and the second set's often at heavier doping and lower temperature too. Those values hang on the gap, and on giving electrons and holes the same relaxation time. r²SCAN usually makes a gap too narrow. HSE06 gives these bands a gap of 0.96 eV.", "The bands have a gap of 0.62 eV, against a gap of 0.64 eV without spin–orbit coupling.", "Within 0.3 eV of their top, the valence bands have maxima at Γ (one valley).", "The sums count the calculated bands' states within 1.2 eV of the band edges, with BoltzTraP2's limit on the Fermi function's argument (fd._FD_XMAX) set to 60. For the second set, our script finds the mean squared velocity at each energy in bins of 0.005 meV, on up to eight randomly shifted k-meshes.", "BoltzTraP2 interpolated the bands from 3,005 k-points that symmetry leaves distinct, and misses further points near the edges by about 1 meV. The crystal's lattice planes lie up to 8.9 Å apart, so each k-point near a band edge was put on a line of 16 across the zone, at right angles to those planes. As a check, the sums were repeated with lines of half as many, and with a Fourier series that is smoother from one line to the next, each time with other random shifts. That changes the given tables of Seebeck coefficients and conductivities by 5% or less, with a coefficient's size taken as at least 86 μV/K and at most 500. Any that it changes by over 5%, or doesn't give, is null, as is an axis's coefficient wherever its conductivity is. So is any mass or power factor that rests on one, or itself changes by over 10%, or whose best doping isn't settled.", "The values without an axis are for grains of all orientations side by side. In so low a symmetry the axes are the conductivity's principal ones, which are found anew at each doping and temperature. It can conduct under 5% as well along the third as it does at best, so the coefficient there is of little use, and a few carriers of the other sign can set it."]}, "run_times": {"this_property": ["r²SCAN single point, 2 runs (10 atoms): 12 s (36 k-points) and 23 s (140 k-points) on 4 vCPUs (AMD EPYC).", "r²SCAN single point with band energies (10 atoms, 96 k-points, bands at 119 k-points): 12 s on 16 vCPUs (AMD EPYC).", "r²SCAN single point with band energies (10 atoms, 96 k-points, bands at 31 k-points): 24 s on 4 vCPUs (AMD EPYC).", "r²SCAN+SOC single point with band energies, 4 runs (10 atoms, 72 k-points): from 31 s (bands at 44 k-points) to 2.4 min (bands at 255 k-points) on 16 vCPUs, summing to 4.6 min.", "r²SCAN+SOC single point with band energies, 10 runs (10 atoms, 72 k-points): from 44 s to 5.6 min (both of those: bands at 231 k-points) on 16 vCPUs (Intel Xeon), summing to 28 min.", "BoltzTraP2, band interpolation and Boltzmann transport, 2 runs (10 atoms, 8 bands): 2.0 min (2,070 irreducible k-points) and 3.1 min (3,005 irreducible k-points) on 16 vCPUs (AMD EPYC).", "BoltzTraP2, band interpolation and Boltzmann transport (10 atoms, 8 bands, 3,005 irreducible k-points): 80 s on 4 vCPUs (AMD EPYC).", "BoltzTraP2, band interpolation and search for valleys (10 atoms, 8 bands, 700 irreducible k-points): 23 s on 4 vCPUs (AMD EPYC).", "Together these used 10 vCPU-hours."]}}